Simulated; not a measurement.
{"formula": "Pd8ZnBi2", "space_group": "C2/m", "property": "Bader charges", "method": {"name": "r²SCAN, with Bader's analysis of the density", "program": "our DFT code", "known_error": "In our tests on over 100 crystals, our DFT code's and VASP's mean charges of an element differed by 0.01 e in the median, and by about 0.3 e at most, in perchlorates, where our DFT code's match a calculation with all the electrons."}, "notes": ["Sites are numbered by element in the order of the structure's list, and are given only where an element's atoms differ by 0.05 e or more.", "A Bader charge is not an oxidation state: in a salt it's usually smaller, and in an alloy it also counts how the atoms share the space.", "Our own script averages the atoms' charges, and gives any maximum of the density on a bond between two like atoms of a non-metal or metalloid to those atoms.", "Electrons between the atoms, as in an electride, count as an atom's unless the density has a maximum there.", "The values leave out spin–orbit coupling."], "structure": {"cell": {"a": 14.852, "b": 4.182, "c": 6.257, "beta": 107.62}, "sites": [["Pd", "4i", 0.0818, 0, 0.4401], ["Pd", "4i", 0.166, 0, 0.9225], ["Pd", "4i", 0.3533, 0, 0.8004], ["Pd", "4i", 0.4681, 0, 0.2465], ["Zn", "2a", 0, 0, 0], ["Bi", "4i", 0.2988, 0, 0.335]], "relaxed_in": "r²SCAN", "starting_structure": "a calculated one from the Alexandria database"}, "values": {"mean_charges_e": {"Pd": -0.22, "Zn": 0.54, "Bi": 0.6}, "charges_of_unlike_sites_e": {"Pd1": -0.2, "Pd2": -0.25, "Pd3": -0.21, "Pd4": -0.2}, "mean_basin_volumes_Å3": {"Pd": 16.8, "Zn": 11.7, "Bi": 19.7}}, "ground_state": {"method": "r²SCAN", "program": "our DFT code", "energy_above_hull_meV_per_atom": 51, "magnetic_order": "none"}, "run_times": {"this_property": ["Our DFT code, r²SCAN single point with Bader charges (11 atoms, 512 k-points): 18 s on 16 vCPUs (AMD EPYC)."]}}